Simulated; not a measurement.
{"formula": "Y2Cu2O5", "space_group": "Pnma", "property": "Bader charges", "method": {"name": "r²SCAN, with Bader's analysis of the density", "program": "our DFT code", "known_error": "In our tests on over 100 crystals, our DFT code's and VASP's mean charges of an element differed by 0.01 e in the median, and by about 0.3 e at most, in perchlorates, where our DFT code's match a calculation with all the electrons."}, "notes": ["Sites are numbered by element in the order of the structure's list, and are given only where an element's atoms differ by 0.05 e or more.", "A Bader charge is not an oxidation state: in a salt it's usually smaller, and in an alloy it also counts how the atoms share the space.", "Our own script averages the atoms' charges, and gives any maximum of the density on a bond between two like atoms of a non-metal or metalloid to those atoms.", "The remaining notes are on the crystal's structure and ground state.", "A real form can lie above another if it is made at high pressure or temperature. DFT can also misrank two forms, as r²SCAN puts rutile above anatase, and hcp Co above bcc.", "r²SCAN can choose the wrong magnetic order, or give one to a crystal that really has none."], "caution": "The crystal's structure or ground state is in some doubt; see the notes after the results.", "structure": {"cell": {"a": 6.199, "b": 11.182, "c": 7.133}, "sites": [["Y", "8d", 0.2483, 0.0223, 0.1201], ["Cu", "4c", 0.4095, 0.25, 0.8811], ["Cu", "4c", 0.4301, 0.25, 0.352], ["O", "4c", 0.2509, 0.25, 0.1175], ["O", "8d", 0.0684, 0.5874, 0.3568], ["O", "8d", 0.0982, 0.588, 0.8882]], "relaxed_in": "r²SCAN", "starting_structure": "a measured one from the Crystallography Open Database"}, "values": {"mean_charges_e": {"Y": 2.25, "Cu": 1.04, "O": -1.32}, "charges_of_unlike_sites_e": {"Cu1": 0.98, "Cu2": 1.11, "O1": -1.17, "O2": -1.36, "O3": -1.35}, "mean_basin_volumes_Å3": {"Y": 12.3, "Cu": 14.1, "O": 14.2}}, "ground_state": {"method": "r²SCAN", "program": "our DFT code", "energy_above_hull_meV_per_atom": 47, "magnetic_order": "antiferromagnetic"}, "notes_on_the_results": {"notes": ["The remaining notes are on the crystal's structure and ground state.", "Another structure of this formula, a measured one (COD 1539599) in space group Pna2_1, lies 16 meV per atom below the crystal.", "Without a U, the gap in r²SCAN of a compound with moments on an open d shell can be several times too narrow."]}, "run_times": {"this_property": ["Our DFT code, r²SCAN single point with Bader charges (72 atoms, 40 k-points, spin-polarised): 3.0 min on 16 vCPUs (Intel Xeon)."]}}